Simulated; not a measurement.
{"material": "KNbO₃/CaZr₀.₇₅Ti₀.₂₅O₃ on YScO₃(001)", "family": "junctions of perovskite oxides", "design": {"substrate": "YScO3", "face": "001", "first": "KNbO3", "second": "CaZr0.75Ti0.25O3"}, "junction": "KNbO₃/CaZr₀.₇₅Ti₀.₂₅O₃ on YScO₃(001)", "structure": "perovskite", "substrate": "YScO₃", "face": "(001)", "method": {"program": "dft", "version": "0.2.0 for most permittivities and relaxations of superlattices", "settings": "PAW at 520 eV. Each layer is relaxed in r²SCAN as a strained bulk crystal. Its band edges are those of a dielectric-dependent hybrid, which is PBE0 with its share of exact exchange set once to the inverse of the layer's electronic permittivity in r²SCAN. r²SCAN adds the shifts from a finer k-mesh and from spin–orbit coupling. The potentials at the atoms of an r²SCAN superlattice line up the two layers, whose middles are held while the interfaces relax, and the barriers are the mean of its two interfaces'."}, "check_against_measurements": {"summary": "The barrier for holes was compared with five measured junctions (Schafranek et al., 2011; Treske et al., 2015; Baniecki et al., 2017; Kim et al., 2019; Hoffmann et al., 2026), which are too few for a verdict. Two of the five are photoemission values that their authors think 0.3 and 0.4 eV too small, and two more junctions were left out since laboratories disagree. Its mean error was 0.58 eV in a value, more than the measured values' mean size of 0.34 eV, and 0.43 eV in a change between two junctions, which beats predicting no change (0.73 eV) only through one of the five. Two barriers calculated as 1.1 eV were measured as 0.16 and 0.30 eV, and one calculated as −0.54 eV as 0.15 eV. HSE06, which hadn't been chosen beforehand, did better on the same five, with 0.37 eV in a value and 0.16 eV in a change. The barrier for electrons did worse than predicting no change, with a mean error of 1.2 eV on six junctions, whose values were derived from valence offsets and gaps, or from tunnelling fits that their authors call underestimates (Kim et al., 2017 and 2019; Cho et al., 2021). Alloys and the gaps are unchecked.", "properties": {"barrier for holes": {"bar": "missed, with too few cases, an error in a change of 0.43 eV, against a bar of 0.35 and 0.73 for predicting no change, and an error in a value of 0.58 eV, against a bar of 0.17", "least_change_taken_as_resolved": "0.75 eV"}}, "failed": {"barrier for electrons": "an error in a change of 0.83 eV, against a bar of 0.13 and 0.27 for predicting no change"}}, "warnings": "An alloy is one small ordered cell, the interfaces are undoped, and the atoms don't vibrate. Whether a layer could be grown, or would relax its strain, separate or take another structure, is untested. Each bulk layer keeps a centre of inversion, so a ferroelectric is calculated unpolarised. The superlattice's free planes can polarise. In five junctions with a titanate, barring their moves in the plane changed the r²SCAN line-up by up to 0.05 eV. Relaxed in the DFT code's r²SCAN, eleven alloys' lattice constants lay from 0.1% below to 0.8% above the interpolated ones, so an alloy's strains can be out by that much. Two B cations in equal amounts are in rock-salt order, whose gap may be far from a random alloy's. The layers share an AO plane at one interface and a BO₂ plane at the other, and the barriers are the mean of the two. Those planes leave no charge even where the cations' valences differ, so any electron gas is left out.", "definitions": "The barrier for electrons is the second layer's conduction edge less the first's, and that for holes is the first's valence edge less the second's. Of the four methods, the last is the result, and the only one that the check against measurements speaks of. The substrate only sets the lattice in the plane. Strain is positive under tension, against a lattice that in an alloy is interpolated linearly between calculated ones.", "barriers_from_the_first_layer_into_the_second_eV": {"r²SCAN": {"electrons": 1.319, "holes": 0.098}, "HSE06": {"electrons": 1.579, "holes": 0.119}, "dielectric-dependent hybrid": {"electrons": 1.665, "holes": 0.369}, "that hybrid with spin–orbit coupling": {"electrons": 1.703, "holes": 0.37}}, "calculated_alignment": "straddling (type I)", "layers": [{"material": "KNbO₃", "is_an_ordered_model_of_an_alloy": false, "strains_along_the_cell_vectors_in_the_plane_percent": [-1.38, -1.38], "principal_strains_in_the_plane_percent": [-1.38, -1.38], "strain_along_the_growth_percent": 0.54, "mean_bonds_A": {"Nb–O": 1.983}, "mean_B_O_B_angles_degrees": {"in the plane": 179.9, "across the plane": 179.9}, "electronic_permittivity_r2scan": 5.67, "share_of_exact_exchange": 0.176, "orbitals_of_the_edges_r2scan": {"valence": {"O 2p": 1.0}, "conduction": {"Nb 4d": 1.0}}, "gap_eV": {"r²SCAN": 1.983, "HSE06": 2.87, "dielectric-dependent hybrid": 2.99, "that hybrid with spin–orbit coupling": 2.945}, "structure_before_relaxing_A": {"symbols": ["O", "O", "O", "O", "O", "O", "O", "O", "O", "O", "O", "O", "Nb", "Nb", "Nb", "Nb", "K", "K", "K", "K"], "cell": [[5.574, 0.0, 0.0], [0.0, 5.574, 0.0], [0.0, 0.0, 8.058915]], "positions": [[1.25415, 1.53285, -0.201501], [4.04115, 1.25415, 0.201501], [1.53285, 4.31985, -0.201501], [4.31985, 4.04115, 0.201501], [0.27866, 0.0, 2.014729], [2.50834, 2.787, 2.014729], [1.25415, 1.53285, 4.230959], [4.04115, 1.25415, 3.827956], [1.53285, 4.31985, 4.230959], [4.31985, 4.04115, 3.827956], [-0.27866, 0.0, 6.044186], [3.06566, 2.787, 6.044186], [0.0, 0.0, 0.0], [2.787, 2.787, 0.0], [0.0, 0.0, 4.029458], [2.787, 2.787, 4.029458], [2.787, 0.0, 2.014729], [0.0, 2.787, 2.014729], [2.787, 0.0, 6.044186], [0.0, 2.787, 6.044186]]}, "structure_after_relaxing_A": {"symbols": ["O", "O", "O", "O", "O", "O", "O", "O", "O", "O", "O", "O", "Nb", "Nb", "Nb", "Nb", "K", "K", "K", "K"], "cell": [[5.574, 0.0, 0.0], [0.0, 5.574, 0.0], [0.0, 0.0, 8.035135]], "positions": [[1.392372, 1.394614, 8.034291], [4.179372, 1.392386, 0.000845], [1.394628, 4.181614, 8.034291], [4.181628, 4.179386, 0.000845], [0.000935, 0.000122, 2.008784], [2.786065, 2.787122, 2.008784], [1.392372, 1.394614, 4.018413], [4.179372, 1.392386, 4.016723], [1.394628, 4.181614, 4.018413], [4.181628, 4.179386, 4.016723], [5.573065, -0.000122, 6.026352], [2.787935, 2.786878, 6.026352], [-0.0, 0.0, 0.0], [2.787, 2.787, 0.0], [-0.0, 0.0, 4.017568], [2.787, 2.787, 4.017568], [2.786974, -5.4e-05, 2.008784], [2.6e-05, 2.786946, 2.008784], [2.787026, 5.4e-05, 6.026352], [-2.6e-05, 2.787054, 6.026352]]}}, {"material": "CaZr₀.₇₅Ti₀.₂₅O₃", "is_an_ordered_model_of_an_alloy": true, "strains_along_the_cell_vectors_in_the_plane_percent": [-0.54, -0.54], "principal_strains_in_the_plane_percent": [-0.54, -0.54], "strain_along_the_growth_percent": 0.45, "mean_bonds_A": {"Zr–O": 2.087, "Ti–O": 1.982}, "mean_B_O_B_angles_degrees": {"in the plane": 147.3, "across the plane": 147.3}, "electronic_permittivity_r2scan": 4.55, "share_of_exact_exchange": 0.22, "orbitals_of_the_edges_r2scan": {"valence": {"O 2p": 0.989, "Zr 4p": 0.009}, "conduction": {"O 2p": 0.029, "Zr 4d": 0.247, "Ti 3d": 0.719}}, "gap_eV": {"r²SCAN": 3.4, "HSE06": 4.569, "dielectric-dependent hybrid": 5.024, "that hybrid with spin–orbit coupling": 5.018}, "structure_before_relaxing_A": {"symbols": ["O", "O", "O", "O", "O", "O", "O", "O", "O", "O", "O", "O", "Zr", "Zr", "Zr", "Ti", "Ca", "Ca", "Ca", "Ca"], "cell": [[5.574, 0.0, 0.0], [0.0, 5.574, 0.0], [0.0, 0.0, 7.950565]], "positions": [[1.25415, 1.53285, -0.19877], [4.04115, 1.25415, 0.19877], [1.53285, 4.31985, -0.19877], [4.31985, 4.04115, 0.19877], [0.278691, 0.0, 1.987641], [2.508309, 2.787, 1.987641], [1.25415, 1.53285, 4.174053], [4.04115, 1.25415, 3.776512], [1.53285, 4.31985, 4.174053], [4.31985, 4.04115, 3.776512], [-0.278691, 0.0, 5.962923], [3.065691, 2.787, 5.962923], [0.0, 0.0, 0.0], [2.787, 2.787, 0.0], [0.0, 0.0, 3.975282], [2.787, 2.787, 3.975282], [2.787, 0.0, 1.987641], [0.0, 2.787, 1.987641], [2.787, 0.0, 5.962923], [0.0, 2.787, 5.962923]]}, "structure_after_relaxing_A": {"symbols": ["O", "O", "O", "O", "O", "O", "O", "O", "O", "O", "O", "O", "Zr", "Zr", "Zr", "Ti", "Ca", "Ca", "Ca", "Ca"], "cell": [[5.574, 0.0, 0.0], [0.0, 5.574, 0.0], [0.018323, 0.058822, 7.960483]], "positions": [[1.089153, 1.773262, 7.505629], [3.856133, 1.07517, 0.44076], [1.73619, 4.557652, 7.519723], [4.50317, 3.85956, 0.454853], [0.574591, 0.221455, 1.998549], [2.260104, 2.980197, 2.066043], [1.213938, 1.701329, 4.375055], [3.901181, 1.223126, 3.592582], [1.691142, 4.409696, 4.367901], [4.378385, 3.931493, 3.585427], [5.017733, -0.162633, 5.961934], [3.33222, 2.652625, 5.89444], [0.0, -0.0, 0.0], [2.787, 2.787, -0.0], [0.009162, 0.029411, 3.980241], [2.796162, 2.816411, 3.980241], [2.844961, -0.253197, 2.063491], [-0.051406, 2.565136, 2.056874], [2.747363, 0.312019, 5.896992], [0.06973, 3.067687, 5.903609]]}}], "superlattice": {"thicknesses_A": {"CaZr₀.₇₅Ti₀.₂₅O₃": 21.9, "KNbO₃": 26.1}, "atoms_held": [1, 3, 6, 8, 11, 14, 17, 20, 23, 26, 29, 31, 34, 36, 39, 42, 45, 48, 51, 53, 56, 59, 63, 66, 70, 73, 76, 79, 82, 85, 89, 92, 95, 98, 102, 105, 108, 111, 115, 118], "structure_before_relaxing_A": {"symbols": ["O", "O", "O", "O", "O", "O", "O", "O", "O", "O", "O", "O", "O", "O", "O", "O", "O", "O", "O", "O", "O", "O", "O", "O", "O", "O", "O", "O", "O", "O", "O", "O", "O", "Zr", "Zr", "Zr", "Zr", "Zr", "Zr", "Zr", "Zr", "Ti", "Ti", "Ti", "Ca", "Ca", "Ca", "Ca", "Ca", "Ca", "Ca", "Ca", "Ca", "Ca", "Ca", "O", "O", "O", "O", "O", "O", "O", "O", "O", "O", "O", "O", "O", "O", "O", "O", "O", "O", "O", "O", "O", "O", "O", "O", "O", "O", "O", "O", "O", "O", "O", "O", "O", "O", "O", "O", "O", "O", "O", "Nb", "Nb", "Nb", "Nb", "Nb", "Nb", "Nb", "Nb", "Nb", "Nb", "Nb", "Nb", "Nb", "K", "K", "K", "K", "K", "K", "K", "K", "K", "K", "K", "K", "K"], "cell": [[5.574, 0.0, 0.0], [0.0, 5.574, 0.0], [0.050388, 0.16176, 48.005517]], "positions": [[1.121218, 1.8762, 47.550663], [1.089153, 1.773262, 7.505629], [1.107476, 1.832084, 15.466112], [3.874456, 1.133992, 8.401243], [3.892779, 1.192814, 16.361726], [1.768255, 4.66059, 47.564757], [1.73619, 4.557652, 7.519723], [1.754513, 4.616474, 15.480206], [4.521493, 3.918382, 8.415336], [4.539816, 3.977204, 16.375819], [0.574591, 0.221455, 1.998549], [0.592914, 0.280277, 9.959032], [0.611237, 0.339099, 17.919515], [2.260104, 2.980197, 2.066043], [2.278427, 3.039019, 10.026526], [2.29675, 3.097841, 17.987009], [1.213938, 1.701329, 4.375055], [1.232261, 1.760151, 12.335538], [1.250584, 1.818973, 20.296021], [3.901181, 1.223126, 3.592582], [3.919504, 1.281948, 11.553065], [3.937827, 1.34077, 19.513548], [1.691142, 4.409696, 4.367901], [1.709465, 4.468518, 12.328384], [1.727788, 4.52734, 20.288867], [4.378385, 3.931493, 3.585427], [4.396708, 3.990315, 11.54591], [4.415031, 4.049137, 19.506393], [5.017733, 5.411367, 5.961934], [5.036056, 5.470189, 13.922417], [3.33222, 2.652625, 5.89444], [3.350543, 2.711447, 13.854923], [3.368866, 2.770269, 21.815406], [-0.0, -0.0, 0.0], [0.018323, 0.058822, 7.960483], [0.036646, 0.117644, 15.920966], [2.805323, 2.845822, 7.960483], [2.823646, 2.904644, 15.920966], [0.009162, 0.029411, 3.980241], [0.027485, 0.088233, 11.940724], [0.045808, 0.147055, 19.901207], [2.796162, 2.816411, 3.980241], [2.814485, 2.875233, 11.940724], [2.832808, 2.934055, 19.901207], [2.844961, 5.320803, 2.063491], [2.863284, 5.379625, 10.023974], [2.881607, 5.438447, 17.984457], [5.522594, 2.565136, 2.056874], [5.540917, 2.623958, 10.017357], [5.55924, 2.68278, 17.97784], [2.747363, 0.312019, 5.896992], [2.765686, 0.370841, 13.857475], [0.06973, 3.067687, 5.903609], [0.088053, 3.126509, 13.864092], [0.106376, 3.185331, 21.824575], [1.44276, 1.556375, 23.899268], [1.44276, 1.556375, 31.934403], [1.44276, 1.556375, 39.969538], [4.22976, 1.554146, 23.900957], [4.22976, 1.554146, 31.936092], [4.22976, 1.554146, 39.971227], [4.179372, 1.392386, 0.000845], [1.445016, 4.343374, 23.899268], [1.445016, 4.343374, 31.934403], [1.445016, 4.343374, 39.969538], [4.232016, 4.341147, 23.900957], [4.232016, 4.341146, 31.936092], [4.232016, 4.341146, 39.971227], [4.181628, 4.179386, 0.000845], [0.051323, 0.161882, 25.908896], [0.051323, 0.161882, 33.944031], [0.051323, 0.161882, 41.979166], [2.836453, 2.948883, 25.908896], [2.836453, 2.948883, 33.944031], [2.836453, 2.948883, 41.979166], [1.44276, 1.556375, 27.918525], [1.44276, 1.556375, 35.95366], [1.44276, 1.556375, 43.988795], [4.22976, 1.554146, 27.916835], [4.22976, 1.554146, 35.95197], [4.22976, 1.554146, 43.987105], [1.445016, 4.343374, 27.918525], [1.445016, 4.343374, 35.95366], [1.445016, 4.343374, 43.988795], [4.232016, 4.341146, 27.916835], [4.232016, 4.341146, 35.95197], [4.232016, 4.341146, 43.987105], [0.049453, 0.161638, 21.891329], [0.049453, 0.161638, 29.926464], [0.049453, 0.161638, 37.961599], [0.049453, 0.161638, 45.996734], [2.838323, 2.948639, 29.926464], [2.838323, 2.948639, 37.961599], [2.838323, 2.948639, 45.996734], [0.050388, 0.16176, 23.900112], [0.050388, 0.16176, 31.935247], [0.050388, 0.16176, 39.970382], [2.837388, 2.94876, 23.900112], [2.837388, 2.94876, 31.935247], [2.837388, 2.94876, 39.970382], [2.787, 2.787, -0.0], [0.050388, 0.16176, 27.91768], [0.050388, 0.16176, 35.952815], [0.050388, 0.16176, 43.98795], [2.837388, 2.94876, 27.91768], [2.837388, 2.94876, 35.952815], [2.837388, 2.94876, 43.98795], [2.837362, 0.161706, 25.908896], [2.837362, 0.161706, 33.944031], [2.837362, 0.161706, 41.979166], [0.050414, 2.948707, 25.908896], [0.050414, 2.948707, 33.944031], [0.050414, 2.948707, 41.979166], [2.837414, 0.161814, 21.891329], [2.837414, 0.161814, 29.926464], [2.837414, 0.161814, 37.961599], [2.837414, 0.161814, 45.996734], [0.050362, 2.948814, 29.926464], [0.050362, 2.948814, 37.961599], [0.050362, 2.948814, 45.996734]]}, "structure_after_relaxing_A": {"symbols": ["O", "O", "O", "O", "O", "O", "O", "O", "O", "O", "O", "O", "O", "O", "O", "O", "O", "O", "O", "O", "O", "O", "O", "O", "O", "O", "O", "O", "O", "O", "O", "O", "O", "Zr", "Zr", "Zr", "Zr", "Zr", "Zr", "Zr", "Zr", "Ti", "Ti", "Ti", "Ca", "Ca", "Ca", "Ca", "Ca", "Ca", "Ca", "Ca", "Ca", "Ca", "Ca", "O", "O", "O", "O", "O", "O", "O", "O", "O", "O", "O", "O", "O", "O", "O", "O", "O", "O", "O", "O", "O", "O", "O", "O", "O", "O", "O", "O", "O", "O", "O", "O", "O", "O", "O", "O", "O", "O", "O", "Nb", "Nb", "Nb", "Nb", "Nb", "Nb", "Nb", "Nb", "Nb", "Nb", "Nb", "Nb", "Nb", "K", "K", "K", "K", "K", "K", "K", "K", "K", "K", "K", "K", "K"], "cell": [[5.574, 0.0, 0.0], [0.0, 5.574, 0.0], [0.050388, 0.16176, 48.005517]], "positions": [[1.18188, 1.919317, 47.957326], [1.089153, 1.773262, 7.505629], [1.11296, 1.820186, 15.434977], [3.874456, 1.133992, 8.401243], [3.860271, 1.181054, 16.340345], [1.784115, 4.629279, 47.978301], [1.73619, 4.557652, 7.519723], [1.73462, 4.611197, 15.489942], [4.521493, 3.918382, 8.415336], [4.525454, 3.982765, 16.401449], [0.479313, 0.188878, 2.027294], [0.592914, 0.280277, 9.959032], [0.571453, 0.387384, 17.925487], [2.345326, 2.928573, 2.072977], [2.278427, 3.039019, 10.026526], [2.293313, 3.055324, 17.958854], [1.197986, 1.693825, 4.37286], [1.232261, 1.760151, 12.335538], [1.137814, 1.908208, 20.253574], [3.862969, 1.18127, 3.625909], [3.919504, 1.281948, 11.553065], [3.915765, 1.410053, 19.527655], [1.689294, 4.399258, 4.34776], [1.709465, 4.468518, 12.328384], [1.609473, 4.477876, 20.083368], [4.395, 3.893273, 3.609959], [4.396708, 3.990315, 11.54591], [4.318352, 4.118197, 19.601843], [5.003078, 5.395437, 5.977978], [5.036056, 5.470189, 13.922417], [3.332391, 2.646024, 5.901622], [3.350543, 2.711447, 13.854923], [3.15966, 2.951846, 21.931378], [0.008411, -0.023614, 0.02811], [0.018323, 0.058822, 7.960483], [0.020326, 0.135296, 15.927113], [2.805323, 2.845822, 7.960483], [2.82332, 2.907424, 15.886288], [-0.009927, 0.035387, 4.005621], [0.027485, 0.088233, 11.940724], [0.02372, 0.16306, 19.907434], [2.822206, 2.812811, 3.993677], [2.814485, 2.875233, 11.940724], [2.711739, 2.916288, 19.804875], [2.796612, 5.326749, 2.040148], [2.863284, 5.379625, 10.023974], [2.847675, 5.459352, 18.001248], [5.551278, 2.586609, 2.021611], [5.540917, 2.623958, 10.017357], [5.515287, 2.736631, 18.062718], [2.738645, 0.308963, 5.886613], [2.765686, 0.370841, 13.857475], [0.073959, 3.065907, 5.898714], [0.088053, 3.126509, 13.864092], [0.051185, 3.175036, 21.886927], [1.302725, 1.676941, 23.693908], [1.44276, 1.556375, 31.934403], [1.437508, 1.600517, 39.963232], [4.113416, 1.425206, 23.991362], [4.22976, 1.554146, 31.936092], [4.243199, 1.6011, 39.975203], [3.91205, 1.240851, 0.400373], [1.504431, 4.367884, 23.784269], [1.445016, 4.343374, 31.934403], [1.463411, 4.382234, 39.961064], [4.357482, 4.200628, 24.007409], [4.232016, 4.341146, 31.936092], [4.219472, 4.381165, 39.97388], [4.371284, 3.949707, 0.421602], [0.140658, 0.172529, 25.898242], [0.051323, 0.161882, 33.944031], [0.073349, 0.173618, 41.955907], [2.786949, 2.933248, 25.929621], [2.836453, 2.948883, 33.944031], [2.82204, 2.965752, 41.989129], [1.442826, 1.574943, 27.951605], [1.44276, 1.556375, 35.95366], [1.465444, 1.548753, 44.008658], [4.259113, 1.581103, 27.90344], [4.22976, 1.554146, 35.95197], [4.228117, 1.555653, 43.941659], [1.460895, 4.370685, 27.944166], [1.445016, 4.343374, 35.95366], [1.444455, 4.328957, 44.012456], [4.233895, 4.376487, 27.893158], [4.232016, 4.341146, 35.95197], [4.241824, 4.335775, 43.945014], [-0.152238, -0.004643, 21.989772], [0.044068, 0.162597, 29.926612], [0.049453, 0.161638, 37.961599], [-0.028331, 0.16777, 45.937964], [2.853751, 2.954234, 29.939927], [2.838323, 2.948639, 37.961599], [2.949622, 2.954468, 46.050801], [0.038533, 0.258402, 23.941034], [0.050388, 0.16176, 31.935247], [0.051454, 0.100393, 39.981082], [2.883465, 3.030445, 23.818903], [2.837388, 2.94876, 31.935247], [2.835954, 2.89021, 39.946144], [2.727403, 2.777, 0.022942], [0.063987, 0.090085, 27.955765], [0.050388, 0.16176, 35.952815], [0.052034, 0.258489, 44.000716], [2.842829, 2.871629, 27.881119], [2.837388, 2.94876, 35.952815], [2.850061, 3.041864, 43.952407], [2.848139, 0.136704, 25.936294], [2.837362, 0.161706, 33.944031], [2.84055, 0.180274, 41.967019], [0.070568, 2.947993, 25.941077], [0.050414, 2.948707, 33.944031], [0.055582, 2.963997, 41.966964], [2.804485, 0.253147, 21.875645], [2.843723, 0.146818, 29.935678], [2.837414, 0.161814, 37.961599], [2.838249, 0.220368, 45.946041], [0.054121, 2.932495, 29.935664], [0.050362, 2.948814, 37.961599], [0.050259, 3.010231, 45.938327]]}}, "run_times": ["r²SCAN relaxation of a strained layer in the DFT code, 4 runs (20 atoms): 29 to 70 s each on 16 vCPUs (AMD EPYC, Intel Xeon).", "r²SCAN bands and permittivity of a strained layer in the DFT code, 2 runs (20 atoms): 80 to 223 s each on 16 vCPUs (AMD EPYC, Intel Xeon).", "r²SCAN, HSE06, dielectric-dependent hybrid and spin–orbit levels of a strained layer in the DFT code, 2 runs (20 atoms): 86 to 203 s each on 16 vCPUs (AMD EPYC, Intel Xeon).", "r²SCAN relaxation of the superlattice (120 atoms): 355 s on 16 vCPUs (Intel Xeon)."]}